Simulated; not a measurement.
{"formula": "Rb2MnSnS4", "space_group": "I-4", "property": "orbital make-up of the electronic states", "method": {"name": "r²SCAN+rVV10, with Löwdin's projections of the states", "program": "our DFT code", "known_error": "In our tests on 61 crystals, our DFT code and VASP agreed within 0.05 eV on a centre and 1 point on a share nine times in ten, but another choice of orbitals often changes a share by 10 to 60% of itself, and typically moves a centre by 0.1 eV, or by 0.3 for an early metal's d and 0.7 for a metal's p."}, "notes": ["Our DFT code projects the states on free atoms' orbitals, made orthogonal by Löwdin's method, and our own script averages over energy, so counts and shares are approximate.", "A shell's centre is the mean energy of the middle 80% of its filled states, over all its element's atoms, and its marks are the means around their 10% and 90% points. Its count includes its share of the bonds, so a formally empty shell has one too.", "Energies are from the valence-band top, and states are counted down to −12 eV, or −17 for Rb 4p, Sn 5s, Sn 5p and S 3p. A shell may have gaps between its marks, so its centre is a mean and needn't be a level. Weight in a distant band can pull a mark far out, and the centre too.", "The shares of the highest filled and the lowest empty state are means over any states that are degenerate with them. Those within 0.3 eV can differ, since a flatter band nearby can outweigh that state.", "The rest of the states lies in shells that aren't named, such as most elements' outer s, or in no orbital, as between the atoms. Most metals' empty p shells aren't projected on, so their neighbours' counts and shares take in part of that weight.", "These states are calculated without spin–orbit coupling, which would split Rb 4p and Sn 5p.", "The remaining notes are on the crystal's structure and ground state.", "Without a U, the gap in r²SCAN+rVV10 of a compound with moments on an open d shell can be several times too narrow.", "r²SCAN+rVV10 can choose the wrong magnetic order, or give one to a crystal that really has none."], "structure": {"cell": {"a": 7.343, "c": 8.434}, "sites": [["Rb", "2a", 0, 0, 0], ["Rb", "2c", 0, 0.5, 0.25], ["Mn", "2b", 0, 0, 0.5], ["Sn", "2d", 0, 0.5, 0.75], ["S", "8g", 0.1534, 0.2602, 0.6086]], "relaxed_in": "r²SCAN+rVV10", "starting_structure": "a calculated one from the Alexandria database"}, "values": {"filled_shells": {"Rb 4p": {"electrons_per_atom": 6.0, "centre_eV": -10.66, "lower_mark_eV": -10.8, "upper_mark_eV": -10.5}, "Mn 3d": {"electrons_per_atom": 5.3, "centre_eV": -2.58, "lower_mark_eV": -3.9, "upper_mark_eV": -0.7}, "Sn 5s": {"electrons_per_atom": 1.2, "centre_eV": -8.65, "lower_mark_eV": -13.4, "upper_mark_eV": -5.8}, "Sn 5p": {"electrons_per_atom": 2.0, "centre_eV": null, "lower_mark_eV": null, "upper_mark_eV": -2.2}, "S 3p": {"electrons_per_atom": 5.0, "centre_eV": -2.34, "lower_mark_eV": -4.7, "upper_mark_eV": -1.0}}, "shares_within_0.3_eV_of_the_valence_band_top_percent": {"S 3p": 59, "Mn 3d": 32, "Sn 5p": 2, "Sn 5s": 1, "the rest": 7}, "shares_within_0.3_eV_of_the_conduction_band_bottom_percent": {"Mn 3d": 34, "S 3p": 29, "Sn 5s": 22, "Sn 5p": 2, "the rest": 12}, "shares_of_the_highest_filled_state_percent": {"S 3p": 60, "Mn 3d": 31, "Sn 5s": 3, "the rest": 6}, "shares_of_the_lowest_empty_state_percent": {"Mn 3d": 36, "S 3p": 28, "Sn 5s": 23, "the rest": 13}}, "ground_state": {"method": "r²SCAN+rVV10", "program": "our DFT code", "energy_above_hull_meV_per_atom": 21, "magnetic_order": "antiferromagnetic"}, "notes_on_the_results": {"notes": ["Part of Sn 5p lies far down, among the s bands, which pull its lower mark down to −12.5 eV, and can pull its centre too, which comes out at −5.98 eV, so neither is given as a value.", "The highest energy at which Rb 4p holds most of the states is −10.52 eV, and the next band begins 3.45 eV above that."]}, "run_times": {"this_property": ["Our DFT code, r²SCAN+rVV10 single point with density of states (16 atoms, 48 k-points, 448-point k-mesh for the density of states, spin-polarised): 71 s on 16 vCPUs (Intel Xeon)."]}}